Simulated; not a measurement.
{"formula": "LaAuAs", "space_group": "Cm", "property": "relaxed structure and formation energy", "method": {"name": "r²SCAN", "program": "our DFT code", "known_error": "On compounds other than oxides and halides in our tests, it missed measured formation enthalpies by 0.06 eV per atom and volumes by 1.6% on average. Its competing phases and elements may have used any of our builds. Put on one zero, their energies agreed within 0.13 meV per atom in nine of ten, but about one magnetic run in fifty ended in another state."}, "notes": ["A learned potential took the relaxation's first steps, and DFT finished it. No distortion of lower symmetry was looked for, except any that an order of spins or orbitals brings, so the crystal may be unstable against one.", "The values with spin–orbit coupling rest on a further run, with no atom moved. All the others leave it out. In our tests on six compounds, our DFT code and VASP differed by 0.01 eV per atom on average in the coupling's effect on the formation energy.", "The hull is built from a list of measured and predicted phases of these elements, in the same method. Most of those were relaxed by a learned potential and then loosely by DFT, which in a few left the potential's cell as it was.", "In our tests the cohesive energies of 22 transition metals missed by 0.4 eV per atom on average, and a compound carries its elements' errors in proportion.", "The states at the Fermi level are averaged over about 0.1 eV.", "A label such as La1 counts that element's sites, in the structure's order.", "The formation energy is relative to double hcp La, fcc Au and black As (not its usual form)."], "values": {"formation_energy_eV_per_atom": -1.115, "energy_above_hull_meV_per_atom": 110, "cohesive_energy_eV_per_atom": 4.52, "band_gap_eV": 0.0, "states_at_fermi_level_per_eV_per_atom": 0.46, "unenhanced_sommerfeld_coefficient_mJ_per_K2_per_mol_of_atoms": 1.08, "density_g_per_cm3": 9.37, "volume_Å3_per_atom": 24.27, "magnetic_order": "none", "formation_energy_with_spin_orbit_eV_per_atom": -1.133, "band_gap_with_spin_orbit_eV": 0.0, "states_at_fermi_level_with_spin_orbit_per_eV_per_atom": 0.46, "dimensions_of_bonding": 3, "is_polar": true, "nearest_neighbours_Å": {"Au–As": 2.55, "La–Au": 3.05}, "neighbours": {"La1": "6 Au (2 at 3.10, 2 at 3.37 and 2 at 3.64 Å) and 6 As at 3.17 to 3.63 Å [LaAs₆ trigonal prism]", "La2": "5 Au (1 at 3.05, 2 at 3.28 and 2 at 3.34 Å) and 6 As (2 at 3.17, 2 at 3.36 and 2 at 3.52 Å) [LaAs₆ trigonal prism]", "Au1": "3 As (2 at 2.61 and 1 at 2.63 Å) and 6 La (3 at 3.05 to 3.10 and 3 at 3.64 to 3.70 Å)", "Au2": "3 As (1 at 2.55, 1 at 2.56 and 1 at 2.58 Å) and 6 La (2 at 3.28, 2 at 3.34 and 2 at 3.37 Å) [AuAs₃ trigonal plane]", "As1": "3 Au (1 at 2.56, 1 at 2.58 and 1 at 2.63 Å) and 6 La (2 at 3.28, 2 at 3.35 and 2 at 3.36 Å)", "As2": "3 Au (1 at 2.55 and 2 at 2.61 Å) and 6 La (3 at 3.17, 2 at 3.52 and 1 at 3.63 Å)"}, "lowest_mixture_of_other_formulas": [{"formula": "LaAs", "space_group": "Fm-3m", "share_of_atoms": 0.667, "formation_energy_eV_per_atom": -1.838, "structure_is_from": "the Materials Project"}, {"formula": "Au", "share_of_atoms": 0.333}], "energy_above_that_mixture_meV_per_atom": 110}, "structure": {"cell": {"a": 16.022, "b": 4.318, "c": 4.377, "beta": 105.91}, "sites": [["La", "2a", 0, 0, 0], ["La", "2a", 0.2477, 0, 0.728], ["Au", "2a", 0.4125, 0, 0.5075], ["Au", "2a", 0.6677, 0, 0.1585], ["As", "2a", 0.5803, 0, 0.5689], ["As", "2a", 0.832, 0, 0.2512]], "relaxed_in": "r²SCAN", "before_relaxation": {"source": "a calculated one from the Alexandria database", "space_group": "Cm", "cell": {"a": 16.137, "b": 4.327, "c": 4.382, "beta": 105.76}, "sites": [["La", "2a", 0, 0, 0], ["La", "2a", 0.2459, 0, 0.728], ["Au", "2a", 0.4109, 0, 0.5004], ["Au", "2a", 0.6671, 0, 0.1601], ["As", "2a", 0.5783, 0, 0.5694], ["As", "2a", 0.8312, 0, 0.244]]}}, "notes_on_the_results": {"notes": ["Through its 6 As, each La shares faces with 2 La, edges with 6 La and 6 Au, and corners with 12 La (La–As–La 134 to 136°) and 6 Au. Through its 3 As, each Au shares edges with 6 La, and corners with 6 La and 6 Au (Au–As–Au 111 to 132°).", "Another structure of this formula, one built by analogy with a form of LaAuSb, in space group P6_3/mmc, lies 35 meV per atom below the crystal. That structure has a formation energy of −1.150 eV per atom and 24.1 Å³ per atom, and is listed with 12 atoms in its primitive cell. On its own mesh of k-points, that structure's gap is zero in r²SCAN.", "No lower state came from starting with parallel or opposed spins."]}, "run_times": {"relaxation_and_ground_state": ["The learned potential PET-MAD, first guess at the structure, which DFT may not use (6 atoms): 13 s on 4 vCPUs (Intel Xeon).", "Our DFT code, r²SCAN single point, 10 runs (6 atoms): from 13 s (256 k-points, light settings) to 60 s (576 k-points) on 4 vCPUs (Intel Xeon), summing to 5.0 min.", "Our DFT code, r²SCAN single point, 4 runs (12 atoms, spin-polarised, light settings): from 16 s (144 k-points) to 32 s (120 k-points) on 16 vCPUs, summing to 86 s.", "Our DFT code, r²SCAN relaxation (6 atoms, 280 k-points, 6 steps): 24 s on 16 vCPUs (Intel Xeon).", "Our DFT code, r²SCAN single point with band energies (6 atoms, 320 k-points, bands at 478 k-points): 21 s on 16 vCPUs (Intel Xeon).", "Our DFT code, r²SCAN single point with density of states (6 atoms, 144 k-points, 1,152-point k-mesh for the density of states): 21 s on 16 vCPUs (Intel Xeon).", "Our DFT code, r²SCAN+SOC single point with density of states (6 atoms, 144 k-points, 1,152-point k-mesh for the density of states): 46 s on 16 vCPUs (Intel Xeon).", "Together these used 73 vCPU-minutes."]}}